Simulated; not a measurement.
{"formula": "Gd7CoI12", "space_group": "P1", "property": "effective masses", "method": {"name": "r²SCAN+rVV10 without spin–orbit coupling or phonons, as the bare bands' conductivity masses, averaged over each edge's carriers at 300 K", "program": "The DFT code and BoltzTraP2 26.3.1"}, "notes": ["A carrier's mass is the harmonic mean over directions.", "The distance to the next band is the least at one k-point, among the states within 0.1 eV of the edge.", "A density-of-states mass is that of one band with both spins which would hold as many carriers.", "The moments are held in their order, which a real crystal may have lost at 300 K. Another order, even of nearly the same energy, can halve or double a heavy mass.", "Values are capped at 50 mₑ. A heavier mass is only rough, and the interpolation's noise can make it far too light.", "Coordinates of k are in the reciprocal axes of the conventional cell.", "The remaining notes are on the crystal's structure and ground state.", "Without a U, the gap in r²SCAN+rVV10 of a compound with moments on an open d shell can be several times too narrow.", "r²SCAN+rVV10 can choose the wrong magnetic order, or give one to a crystal that really has none."], "caution": "Some of these results are doubtful; see the notes after them.", "values": {"electron_mass_mₑ": 34, "electron_masses_by_direction_mₑ": {"along [111]": 18, "at 13° from [1−1−1]": "over 50", "at 5° from [01−1]": "over 50"}, "electron_density_of_states_mass_mₑ": 8.2, "effective_density_of_conduction_states_at_300_K_per_cm3": 5.9e+20, "conduction_bottom_at": "Γ", "distance_to_the_next_conduction_band_of_its_spin_eV": 0.04, "distance_to_the_conduction_bottom_of_the_other_spin_eV": 0.06, "hole_mass_mₑ": 3.8, "hole_masses_by_direction_mₑ": {"at 4° from the normal to the bc plane": 2.5, "at 12° from [011]": 4.8, "at 11° from [01−1]": 5.9}, "hole_density_of_states_mass_mₑ": 3.2, "effective_density_of_valence_states_at_300_K_per_cm3": 1.5e+20, "valence_top_at": "zone-boundary point k = (0, 0.5, −0.5)", "distance_to_the_next_valence_band_of_its_spin_eV": 0.09, "distance_to_the_valence_top_of_the_other_spin_eV": 0.55}, "structure": {"cell": {"a": 9.592, "b": 9.616, "c": 9.651, "alpha": 107.54, "beta": 107.38, "gamma": 107.6}, "sites": [["Gd", "1a", 0, 0, 0], ["Gd", "1a", 0.0603, 0.6032, 0.202], ["Gd", "1a", 0.1342, 0.3341, 0.4107], ["Gd", "1a", 0.3268, 0.3993, 0.1318], ["Gd", "1a", 0.5565, 0.828, 0.6244], ["Gd", "1a", 0.7354, 0.2028, 0.0707], ["Gd", "1a", 0.9232, 0.2623, 0.7938], ["Co", "1a", 0.0328, 0.3027, 0.1059], ["I", "1a", 0.109, 0.9843, 0.3324], ["I", "1a", 0.1958, 0.6987, 0.5765], ["I", "1a", 0.2621, 0.3836, 0.7874], ["I", "1a", 0.353, 0.0726, 0.0299], ["I", "1a", 0.4269, 0.7766, 0.266], ["I", "1a", 0.5071, 0.4673, 0.4968], ["I", "1a", 0.5535, 0.1604, 0.7125], ["I", "1a", 0.6401, 0.8277, 0.957], ["I", "1a", 0.7121, 0.5322, 0.179], ["I", "1a", 0.799, 0.2273, 0.4204], ["I", "1a", 0.8906, 0.9078, 0.6265], ["I", "1a", 0.9598, 0.6218, 0.8725]], "relaxed_in": "r²SCAN+rVV10", "starting_structure": "a calculated one from the Open Quantum Materials Database"}, "ground_state": {"method": "r²SCAN+rVV10", "program": "dft", "energy_above_hull_meV_per_atom": 9, "magnetic_order": "ferrimagnetic"}, "notes_on_the_results": {"notes": ["Electrons, whose edge lies at Γ: 18.0 mₑ along [111], 50 at 13° from [1−1−1] and 80 at 5° from [01−1], with a harmonic mean of 34.1. Their density-of-states mass, that of one band with both spins which would hold as many carriers as all their valleys do, is 8.17 mₑ. At the edge's own wavevector, the next band of its spin lies 0.09 eV higher. Among the states within 0.1 eV of the edge, that vertical distance falls to about 0.04 eV. The other spin's edge lies about 0.06 eV higher.", "HSE06 puts the conduction bottom at zone-boundary point k = (0, 0.5, −0.5), so the electrons' masses may differ from these.", "The gap of these bands, 0.11 eV, is well under HSE06's, 0.48, but HSE06 can overstate the gaps of such compounds, so either may be the nearer.", "The real crystal may be a metal, without these band edges.", "The remaining notes are on the crystal's structure and ground state.", "The crystal's relaxation began in space group R-3 with 20 atoms in the primitive cell, and didn't keep that symmetry.", "The ground state's band edges weren't searched for again with spin–orbit coupling, so its gap with that may be too wide."], "on_the_method": {"known_error": "We have no test on magnets or on bands as narrow as its electrons' and holes', whose masses depend strongly on the functional, and whose real carriers often hop as small polarons."}}, "run_times": {"this_property": ["r²SCAN+rVV10 single point with band energies, 8 runs (20 atoms, 160 k-points, spin-polarised): from 5.5 min (bands at 7 k-points) to 11 min (bands at 160 k-points) on 16 vCPUs (AMD EPYC), summing to 71 min.", "BoltzTraP2, band interpolation and Boltzmann transport (20 atoms, 14 bands, 316 irreducible k-points): 9 s on 4 vCPUs (AMD EPYC).", "Together these used 19 vCPU-hours."]}}